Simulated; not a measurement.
{"formula": "Co3B7O13Cl", "space_group": "R3c", "property": "altermagnetism and spin splitting", "method": {"name": "r²SCAN+U (U = 2.3 eV on Co)", "program": "dft", "known_error": "Its classing of a given order agreed with a second analysis for all 137 antiferromagnets in our tests, and r²SCAN overstated the largest splitting by 40% in the one metal that we set against photoemission (Yang et al., arXiv:2405.12575)."}, "notes": ["These values belong to the calculated collinear order, which may well not be the real one, and another order would have others.", "The remaining notes are on the crystal's structure and ground state.", "In our tests on oxides, the gap in r²SCAN with a U missed measured ones by 0.5 eV on average, and was about as often too wide as too narrow.", "r²SCAN+U can choose the wrong magnetic order, or give one to a crystal that really has none."], "values": {"is_altermagnet": true, "largest_spin_moment_within_a_sphere_μB": 2.6, "wave_type": "d", "mean_splitting_in_the_top_1_eV_of_filled_states_eV": 0.02, "mean_splitting_in_the_bottom_1_eV_of_empty_states_eV": 0.008, "largest_splitting_in_those_filled_states_eV": 0.111, "is_clearly_below_other_sorts_of_order": false, "best_other_order_less_best_altermagnet_meV_per_magnetic_atom": 0.5}, "structure": {"cell": {"a": 8.546, "c": 21.026}, "sites": [["Co", "18b", 0.0384, 0.5177, 0], ["B", "6a", 0, 0, 0.1085], ["B", "18b", 0.0037, 0.5017, 0.2564], ["B", "18b", 0.1019, 0.2043, 0.4783], ["O", "6a", 0, 0, 0.4956], ["O", "18b", 0.0002, 0.1601, 0.6115], ["O", "18b", 0.0229, 0.2212, 0.9191], ["O", "18b", 0.0259, 0.4377, 0.6949], ["O", "18b", 0.0709, 0.3759, 0.1372], ["Cl", "6a", 0, 0, 0.2736]], "relaxed_in": "r²SCAN+U (U = 2.3 eV on Co)", "starting_structure": "a calculated one from the Materials Project"}, "ground_state": {"method": "r²SCAN+U", "program": "dft", "energy_above_hull_meV_per_atom": 0, "magnetic_order": "antiferromagnetic"}, "notes_on_the_results": {"notes": ["In the calculated order, spins are opposed in 2/3 of the Co–Co pairs at 3.78 Å and in 1/3 at 4.31 Å. The real crystal's pattern can be another.", "It is an altermagnet, of d-wave type. No translation or inversion takes one spin's atoms to the other's, but a glide reflection does. So the two spins' bands are split, with a sign that changes across two surfaces through Γ. Of the orders that were searched, the best that isn't an altermagnet lies 0.5 meV per Co higher. An order that alternates from cell to cell is no altermagnet. For each of the 5 distinct ways to double the cell, the one that is most like this order was also run, with no atom moved from this order's own relaxed structure. The lowest of those, which alternates across the (012) planes, lies within 0.5 meV per Co of it, which is too close to rank. The energy that is given for the best other order counts the lowest of the doubled cells too.", "The splittings leave out spin–orbit coupling, and are between each band and the same band of the other spin at its k-point. A mean splitting is over a mesh of 251 k-points that is skewed to keep off the planes where symmetry allows no splitting. The largest splitting found in the top 1 eV of the filled states is 0.11 eV, between −0.79 and −0.68 eV from the valence top, at a point near k = (0.45, 0.1, 0.44). Bands are paired in order of energy, which understates a splitting where they cross. Here k is in the reciprocal axes of the conventional cell."]}, "run_times": {"this_property": ["r²SCAN+U single point with band energies (48 atoms, 108 k-points, bands at 125 k-points, spin-polarised): 9.6 min on 16 vCPUs (Intel Xeon).", "r²SCAN+U single point, 6 runs (spin-polarised): from 78 s (48 atoms, 4×4×4 k-mesh) to 2.8 min (96 atoms, 32 k-points) on 16 vCPUs, summing to 12 min.", "Together these used 5.7 vCPU-hours."]}}